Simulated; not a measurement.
{"formula": "Nb6RuAu", "space_group": "Pm-3", "property": "Bader charges", "method": {"name": "r²SCAN, with Bader's analysis of the density", "program": "our DFT code", "known_error": "In our tests on over 100 crystals, our DFT code's and VASP's mean charges of an element differed by 0.01 e in the median, and by about 0.3 e at most, in perchlorates, where our DFT code's match a calculation with all the electrons."}, "notes": ["A Bader charge is not an oxidation state: in a salt it's usually smaller, and in an alloy it also counts how the atoms share the space.", "Our own script averages the atoms' charges, and gives any maximum of the density on a bond between two like atoms of a non-metal or metalloid to those atoms.", "Electrons between the atoms, as in an electride, count as an atom's unless the density has a maximum there.", "The values leave out spin–orbit coupling."], "structure": {"cell": {"a": 5.178}, "sites": [["Nb", "6f", 0.2449, 0, 0.5], ["Ru", "1a", 0, 0, 0], ["Au", "1b", 0.5, 0.5, 0.5]], "relaxed_in": "r²SCAN", "starting_structure": "a calculated one, made by putting other elements into a structure from the Materials Project or the Crystallography Open Database and relaxing it with the learned potential PET-OMat"}, "values": {"mean_charges_e": {"Nb": 0.6, "Ru": -1.74, "Au": -1.87}, "mean_basin_volumes_Å3": {"Nb": 15.7, "Ru": 21.7, "Au": 22.8}}, "ground_state": {"method": "r²SCAN", "program": "our DFT code", "energy_above_hull_meV_per_atom": 0, "magnetic_order": "none"}, "run_times": {"this_property": ["Our DFT code, r²SCAN single point with Bader charges (8 atoms, 686 k-points): 20 s on 4 vCPUs (AMD EPYC)."]}}